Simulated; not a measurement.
{"formula": "Ni2F5", "space_group": "C2/m", "property": "phonon spectrum", "method": {"name": "harmonic phonons by finite displacements in r²SCAN+U", "program": "Our DFT code for the forces and phonopy 4.13 for the interpolation, with our own scripts for the force constants and sums", "known_error": "In our tests of r²SCAN, 11 of 136 crystals with a measured structure had an imaginary mode, and in 7 crystals whose lowest mode was at 20i to 73i cm⁻¹, VASP's lay within 9 cm⁻¹ of it."}, "notes": ["The force constants are from frozen waves at 8 distinct wavevectors, on a superlattice that is at least 7 Å across.", "Its magnetic state has less symmetry than its space group, as has any distortion that comes with it, which can split modes, and where it makes two kinds of one named point, the softer is listed.", "The electrons are smeared by 0.15 eV, which weakens any anomaly that comes from the Fermi surface.", "The zone's boundary is listed only where a wave doubles the cell.", "r²SCAN can invent an imaginary mode in a magnetic metal: in our test it gave a stable ferromagnet (hcp Co) a large one, in two programs.", "The k-points can move a metal's low modes far: in our tests a denser mesh raised one by half in one metal, and made a large imaginary one real in another.", "The dispersion's lines are in the reciprocal axes of the conventional cell, and run from Γ up to the wave that doubles the primitive cell. A point with * is interpolated, which is least sure for the lowest branches, and can make a real mode imaginary. On a superlattice under 10 Å across, a low mode with * can be off by half or more, as one was in our test of HfVGe. The moments make some equivalent directions unlike. Each line is only one of those, and its indices don't say which.", "A negative frequency is an imaginary one.", "Wavevectors q are in the reciprocal axes of the conventional cell.", "The remaining notes are on the crystal's structure and ground state.", "r²SCAN+U can choose the wrong magnetic order, or give one to a crystal that really has none."], "caution": "Some of these results are doubtful; see the notes after them.", "values": {"has_imaginary_modes": true, "most_imaginary_frequency_cm-1": -355, "most_imaginary_at": "q = (1/2, 1/2, 1/2)", "highest_frequency_cm-1": 777, "optical_frequencies_at_gamma_cm-1": [92, 98, 164, 172, 173, 199, 220, 235, 266, 275, 276, 294, 373, 390, 402, 471, 618, 777], "frequencies_at_zone_boundary_cm-1": {"q = (1/2, 1/2, 1/2)": [-355, -122, -103, 122, 128, 139, 178, 185, 215, 230, 232, 238, 275, 291, 303, 409, 444, 458, 479, 486, 619], "q = (1/2, 1/2, 0)": [-195, -136, -92, 121, 140, 153, 181, 224, 232, 236, 247, 252, 263, 281, 323, 330, 388, 478, 486, 524, 612], "q = (0, 0, 1/2)": [55, 77, 102, 111, 137, 166, 187, 189, 192, 193, 216, 233, 245, 275, 302, 312, 344, 474, 483, 617, 777], "q = (1, 0, 1/2)": [73, 78, 80, 98, 142, 162, 167, 173, 200, 211, 218, 231, 270, 279, 282, 307, 343, 474, 483, 620, 777], "q = (1, 0, 0)": [80, 85, 98, 106, 117, 172, 176, 185, 189, 203, 205, 213, 224, 298, 312, 329, 399, 433, 450, 620, 777]}, "dispersion_cm-1": {"(ζ, 0, 0)": {"ζ = 0": [0, 0, 0, 92, 98, 164, 173, 173, 199, 220, 235, 266, 275, 276, 294, 373, 390, 402, 471, 618, 777], "ζ = 1/4*": [18, 33, 46, 93, 96, 163, 173, 178, 197, 216, 231, 261, 277, 279, 308, 335, 400, 425, 466, 611, 777], "ζ = 1/2*": [45, 63, 85, 94, 109, 149, 173, 188, 191, 209, 220, 240, 282, 288, 296, 341, 400, 432, 462, 604, 777], "ζ = 3/4*": [76, 79, 89, 104, 122, 156, 174, 182, 200, 205, 209, 215, 242, 295, 306, 350, 401, 415, 462, 613, 777], "ζ = 1": [80, 85, 98, 106, 117, 172, 176, 185, 189, 203, 205, 213, 224, 298, 312, 329, 399, 433, 450, 620, 777]}, "(0, ζ, 0)": {"ζ = 0": [0, 0, 0, 92, 98, 164, 173, 173, 199, 220, 235, 266, 275, 276, 294, 373, 390, 402, 471, 618, 777], "ζ = 1/4*": [-91, -38, 54, 73, 93, 164, 172, 177, 224, 239, 248, 260, 269, 271, 289, 390, 401, 423, 453, 625, 657], "ζ = 1/2*": [-218, -137, -105, 122, 137, 144, 185, 198, 220, 224, 248, 266, 270, 274, 307, 390, 412, 470, 484, 486, 631], "ζ = 3/4*": [-135, -88, 12, 107, 141, 149, 181, 192, 208, 215, 219, 241, 245, 296, 328, 371, 396, 427, 463, 626, 655], "ζ = 1": [80, 85, 98, 106, 117, 172, 176, 185, 189, 203, 205, 213, 224, 298, 312, 329, 399, 433, 450, 620, 777]}, "(0, 0, ζ)": {"ζ = 0": [0, 0, 0, 92, 98, 164, 173, 173, 199, 220, 235, 266, 275, 276, 294, 373, 390, 402, 471, 618, 777], "ζ = 1/8*": [17, 30, 36, 95, 96, 166, 174, 174, 198, 219, 235, 262, 274, 276, 298, 365, 373, 410, 480, 618, 777], "ζ = 1/4*": [33, 62, 70, 90, 107, 162, 179, 182, 197, 217, 234, 245, 275, 277, 301, 331, 355, 433, 490, 618, 777], "ζ = 3/8*": [48, 82, 90, 97, 129, 157, 184, 189, 194, 210, 223, 233, 261, 275, 300, 312, 347, 458, 490, 617, 777], "ζ = 1/2": [55, 77, 102, 111, 137, 166, 187, 189, 192, 193, 216, 233, 245, 275, 302, 312, 344, 474, 483, 617, 777]}}, "density_of_states": {"bin_width_cm-1": 40, "percent_of_modes": [1, 3, 6, 9, 11, 14, 10, 9, 3, 4, 3, 4, 4, 1, 1, 5, 0, 1, 1, 1], "percent_imaginary": 9.1}, "mean_frequency_cm-1": null, "zero_point_energy_meV_per_atom": null, "vibrational_entropy_J_per_K_mol_atoms": null, "isochoric_heat_capacity_J_per_K_mol_atoms": null}, "structure": {"cell": {"a": 9.138, "b": 3.576, "c": 6.198, "beta": 128.13}, "sites": [["Ni", "2a", 0, 0, 0], ["Ni", "2d", 0, 0.5, 0.5], ["F", "2b", 0, 0.5, 0], ["F", "4i", 0.0449, 0, 0.3536], ["F", "4i", 0.2492, 0, 0.1755]], "relaxed_in": "r²SCAN+U (U = 2.4 eV on Ni)", "starting_structure": "a calculated one from the Open Quantum Materials Database"}, "ground_state": {"method": "r²SCAN+U", "program": "our DFT code", "energy_above_hull_meV_per_atom": 99, "magnetic_order": "ferromagnetic", "kind_of_order_is_decided_in_this_method": false}, "notes_on_the_results": {"notes": ["The imaginary modes weren't calculated again with more k-points, although too few can make one where the bands are steep.", "There are imaginary modes at 4 of the 8 wavevectors that were calculated. The lowest calculated mode is 355i cm⁻¹ at q = (1/2, 1/2, 1/2). It has 100% of its kinetic energy on F. F moves furthest. So the crystal, as calculated, would distort at 0 K.", "The sums over the modes don't count as values, since they need every mode to be real. With every imaginary mode, which is 9.1% of all, taken as a real one of the same size, the sums over the zone give a mean frequency of 274 cm⁻¹, a zero-point energy of 51.0 meV per atom, and at 298 K an entropy of 24.9 and a heat capacity of 21.1 J/(K·mol of atoms).", "It's calculated as a metal, without LO–TO splitting, so if the real crystal has a gap, the top of each band of modes may be too low.", "The forces are those of its calculated ferromagnetic order at 0 K.", "The remaining notes are on the crystal's structure and ground state.", "The crystal's relaxation began in space group P-1 with 7 atoms in the primitive cell, and ended within 0.03 Å of the higher symmetry of space group C2/m.", "The magnetic order is undecided, since the lowest states are too close to rank with confidence.", "The crystal comes out as a metal with its U, which suits insulators: a U favours moments, and an order of charges or orbitals that would open a gap can be missed."]}, "run_times": {"this_property": ["Our DFT code, r²SCAN+U single point, 118 runs (spin-polarised): from 22 s (7 atoms, 1,152 k-points) to 4.6 min (14 atoms, 576 k-points) on 16 vCPUs, summing to 2.8 h.", "phonopy, phonon spectrum and thermal properties from given force constants (7 atoms): 2 s on 4 vCPUs (AMD EPYC).", "phonopy, phonon density of states from given force constants (7 atoms): 1 s on 4 vCPUs (AMD EPYC).", "phonopy, phonon dispersion from given force constants (7 atoms): 1 s on 4 vCPUs (AMD EPYC).", "Together these used 45 vCPU-hours."]}}